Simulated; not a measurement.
{"formula": "C18H13N3O3", "space_group": "P-1", "property": "spin–orbit splittings at the band edges", "method": {"name": "r²SCAN with spin–orbit coupling", "program": "dft", "known_error": "In our tests on 11 semiconductors with no atom heavier than tellurium, r²SCAN's split-off energies were typically 5% under the measured ones (in Carrier and Wei, arXiv:cond-mat/0403409), while its gaps are usually too narrow, and its spin splittings have had only one test against measurement (Sakano et al., arXiv:1205.3005)."}, "notes": ["The bands, and so the gap, were made self-consistent with spin–orbit coupling, with no atom moved.", "The crystal has an inversion, which with time reversal keeps every level twofold, so no band's spins are split.", "Coordinates of k are in the reciprocal axes of the conventional cell."], "caution": "The crystal's structure or ground state is in some doubt; see the notes after the results.", "structure": {"cell": {"a": 7.01, "b": 7.857, "c": 14.589, "alpha": 80.85, "beta": 85.69, "gamma": 62.08}, "sites": [["C", "2i", 0.1545, 0.0743, 0.2331], ["C", "2i", 0.1647, 0.9347, 0.1802], ["C", "2i", 0.1746, 0.0312, 0.3275], ["C", "2i", 0.1992, 0.7487, 0.2232], ["C", "2i", 0.2025, 0.8488, 0.3748], ["C", "2i", 0.2119, 0.7058, 0.3229], ["C", "2i", 0.2189, 0.8087, 0.4724], ["C", "2i", 0.2263, 0.6055, 0.1674], ["C", "2i", 0.2306, 0.5293, 0.3726], ["C", "2i", 0.2357, 0.6357, 0.5186], ["C", "2i", 0.2475, 0.5282, 0.9444], ["C", "2i", 0.2402, 0.4958, 0.4682], ["C", "2i", 0.2669, 0.4305, 0.7905], ["C", "2i", 0.2742, 0.3833, 0.8876], ["C", "2i", 0.2878, 0.2962, 0.7346], ["C", "2i", 0.3054, 0.1975, 0.9276], ["C", "2i", 0.3189, 0.1135, 0.7765], ["C", "2i", 0.3289, 0.0617, 0.8725], ["H", "2i", 0.1334, 0.2131, 0.196], ["H", "2i", 0.1628, 0.8665, 0.0613], ["H", "2i", 0.1683, 0.1372, 0.3688], ["H", "2i", 0.2187, 0.9162, 0.5106], ["H", "2i", 0.2242, 0.6704, 0.9096], ["H", "2i", 0.2391, 0.4166, 0.3359], ["H", "2i", 0.2608, 0.4591, 0.199], ["H", "2i", 0.2509, 0.6072, 0.5935], ["H", "2i", 0.248, 0.5725, 0.7596], ["H", "2i", 0.2548, 0.3582, 0.5041], ["H", "2i", 0.2833, 0.3282, 0.6598], ["H", "2i", 0.3077, 0.1623, 1.0023], ["H", "2i", 0.3557, 0.917, 0.9024], ["O", "2i", 0.1414, 0.986, 0.0887], ["O", "2i", 0.3396, 0.0185, 0.6329], ["O", "2i", 0.3745, 0.8092, 0.7551], ["N", "2i", 0.2178, 0.6439, 0.077], ["N", "2i", 0.2493, 0.4907, 0.0338], ["N", "2i", 0.3452, 0.9715, 0.7174]], "relaxed_in": "r²SCAN+rVV10", "starting_structure": "a measured one from the Crystallography Open Database"}, "values": {"r²SCAN_gap_without_the_coupling_eV": 1.23, "r²SCAN_gap_with_the_coupling_eV": 1.23, "valence_top_at": "near k = (0.5, 0.37, 0.04)", "conduction_bottom_at": "near k = (0.5, 0.5, 0.17)", "valence_spin_splitting_meV": 0, "valence_spin_splitting_coefficient_α_eV_Å": 0, "conduction_spin_splitting_meV": 0, "conduction_spin_splitting_coefficient_α_eV_Å": 0}, "ground_state": {"method": "r²SCAN+rVV10", "program": "dft", "energy_above_hull_meV_per_atom": 329, "magnetic_order": "none"}, "notes_on_the_results": {"notes": ["Without the coupling, neither edge is a threefold level that lies clear of the other bands, so no split-off energy is given.", "The remaining notes are on the crystal's structure and ground state.", "Its volume ends 8% smaller than in the measured structure from which it began. The calculation leaves out thermal and zero-point expansion.", "In our tests on crystals of molecules, so narrow a gap in r²SCAN+rVV10 was typically 25 to 40% narrower than HSE06's, which may itself be too narrow."]}, "run_times": {"this_property": ["r²SCAN single point, 2 runs (74 atoms): 16 s (18 k-points) and 23 s (72 k-points) on 16 vCPUs.", "r²SCAN single point with band energies, 3 runs (74 atoms, 18 k-points): from 18 s (bands at 64 k-points) to 27 s (bands at 71 k-points) on 16 vCPUs, summing to 66 s.", "r²SCAN+SOC single point with band energies (74 atoms, 18 k-points, with a search for the band edges over many further k-points): 42 s on 16 vCPUs (Intel Xeon).", "Together these used 39 vCPU-minutes."]}}